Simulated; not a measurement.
{"formula": "Y2Pt3AuSi4", "space_group": "P-4m2", "property": "orbital make-up of the electronic states", "method": {"name": "r²SCAN, with Löwdin's projections of the states", "program": "our DFT code", "known_error": "In our tests on 61 crystals, our DFT code and VASP agreed within 0.05 eV on a centre and 1 point on a share nine times in ten, but another choice of orbitals often changes a share by 10 to 60% of itself, and typically moves a centre by 0.1 eV, or by 0.3 for an early metal's d and 0.7 for a metal's p."}, "notes": ["Our DFT code projects the states on free atoms' orbitals, made orthogonal by Löwdin's method, and our own script averages over energy, so counts and shares are approximate.", "A shell's centre is the mean energy of the middle 80% of its filled states, over all its element's atoms, and its marks are the means around their 10% and 90% points. Its count includes its share of the bonds, so a formally empty shell has one too.", "Energies are from the Fermi level, and states are counted down to −12 eV, or −17 for Y 4d and Si 3p. A shell may have gaps between its marks, so its centre is a mean and needn't be a level. Weight in a distant band can pull a mark far out, and the centre too.", "Densities of states are of both spins, and are converged to about 5%, except beside narrow peaks and in dips. Those at the Fermi level are averaged over about 0.1 eV, so beside a steep edge they take in its tail.", "The rest of the states lies in shells that aren't named, such as most elements' outer s, or in no orbital, as between the atoms. Most metals' empty p shells aren't projected on, so their neighbours' counts and shares take in part of that weight.", "The d shell of Y is wide enough to take in part of the neighbours' states, so its weight in the filled states and at the Fermi level can be too high.", "These states are calculated without spin–orbit coupling, which would split Au 5d and Pt 5d."], "structure": {"cell": {"a": 4.206, "c": 9.87}, "sites": [["Y", "2g", 0, 0.5, 0.2544], ["Pt", "1a", 0, 0, 0], ["Pt", "2g", 0, 0.5, 0.6207], ["Au", "1b", 0.5, 0.5, 0], ["Si", "1c", 0.5, 0.5, 0.5], ["Si", "1d", 0, 0, 0.5], ["Si", "2g", 0, 0.5, 0.8609]], "relaxed_in": "r²SCAN", "starting_structure": "a calculated one from the Alexandria database"}, "values": {"filled_shells": {"Y 4d": {"electrons_per_atom": 2.2, "centre_eV": -2.84, "lower_mark_eV": -8.3, "upper_mark_eV": -0.4}, "Pt 5d": {"electrons_per_atom": 9.0, "centre_eV": -4.6, "lower_mark_eV": -6.8, "upper_mark_eV": -2.2}, "Au 5d": {"electrons_per_atom": 9.5, "centre_eV": -5.83, "lower_mark_eV": -7.3, "upper_mark_eV": -3.4}, "Si 3p": {"electrons_per_atom": 2.9, "centre_eV": -4.26, "lower_mark_eV": -7.6, "upper_mark_eV": -0.8}}, "states_at_the_fermi_level_per_eV_per_atom": 0.35, "mean_states_per_eV_per_atom_in_ranges_from_the_fermi_level": {"−1.5 to 0 eV": 0.47, "−0.3 to 0 eV": 0.38, "0 to 0.3 eV": 0.31, "0 to 1.5 eV": 0.27}, "shares_at_the_fermi_level_percent": {"Si 3p": 32, "Y 4d": 32, "Pt 5d": 17, "Au 5d": 4, "the rest": 15}, "states_at_the_fermi_level_per_eV_per_atom_of_its_element": {"Y 4d": 0.56, "Pt 5d": 0.2, "Au 5d": 0.13, "Si 3p": 0.29}}, "ground_state": {"method": "r²SCAN", "program": "our DFT code", "energy_above_hull_meV_per_atom": 0, "magnetic_order": "none"}, "notes_on_the_results": {"notes": ["Within 1.5 eV of the Fermi level the density of states, per eV and atom and averaged over about 0.1 eV, is highest (0.61) at −1.05 eV. Within 1.5 eV of the Fermi level it is lowest (0.20) at +1.35 eV."]}, "run_times": {"this_property": ["Our DFT code, r²SCAN single point with density of states (10 atoms, 324 k-points, 1,792-point k-mesh for the density of states): 24 s on 16 vCPUs (AMD EPYC)."]}}